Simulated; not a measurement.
{"formula": "YBi2InO6", "space_group": "P2_1/c", "property": "orbital make-up of the electronic states", "method": {"name": "r²SCAN, with Löwdin's projections of the states", "program": "our DFT code", "known_error": "In our tests on 61 crystals, our DFT code and VASP agreed within 0.05 eV on a centre and 1 point on a share nine times in ten, but another choice of orbitals often changes a share by 10 to 60% of itself, and typically moves a centre by 0.1 eV, or by 0.3 for an early metal's d and 0.7 for a metal's p."}, "notes": ["Our DFT code projects the states on free atoms' orbitals, made orthogonal by Löwdin's method, and our own script averages over energy, so counts and shares are approximate.", "A shell's centre is the mean energy of the middle 80% of its filled states, over all its element's atoms, and its marks are the means around their 10% and 90% points. Its count includes its share of the bonds, so a formally empty shell has one too.", "What a shell has below the lowest energy that is counted, as in the 2s bands of N, O and F, is left out, so its count can be short.", "Energies are from the valence-band top, and states are counted down to −12 eV, or −17 for Bi 6s and In 5s. A shell may have gaps between its marks, so its centre is a mean and needn't be a level. Weight in a distant band can pull a mark far out, and the centre too.", "The shares of the highest filled and the lowest empty state are means over any states that are degenerate with them. Those within 0.3 eV can differ, since a flatter band nearby can outweigh that state.", "The rest of the states lies in shells that aren't named, such as most elements' outer s, or in no orbital, as between the atoms. Most metals' empty p shells aren't projected on, so their neighbours' counts and shares take in part of that weight.", "The d shell of Y is wide enough to take in part of the neighbours' states, so its weight in the filled states can be too high.", "These states are calculated without spin–orbit coupling, which would split Bi 6p and In 5p.", "The remaining notes are on the crystal's structure and ground state.", "With spin–orbit coupling a gap in r²SCAN is usually too narrow, so it needn't be nearer the real one than the gap without."], "values": {"filled_shells": {"Y 4d": {"electrons_per_atom": 1.2, "centre_eV": -3.13, "lower_mark_eV": -6.5, "upper_mark_eV": -1.3}, "Bi 6s": {"electrons_per_atom": 1.7, "centre_eV": -8.08, "lower_mark_eV": -9.6, "upper_mark_eV": -0.4}, "Bi 6p": {"electrons_per_atom": 1.3, "centre_eV": -3.49, "lower_mark_eV": -4.7, "upper_mark_eV": -1.6}, "In 5s": {"electrons_per_atom": 0.6, "centre_eV": -5.23, "lower_mark_eV": -5.4, "upper_mark_eV": -4.2}, "In 5p": {"electrons_per_atom": 0.7, "centre_eV": -3.63, "lower_mark_eV": -6.3, "upper_mark_eV": -2.1}, "O 2p": {"electrons_per_atom": 5.0, "centre_eV": -2.38, "lower_mark_eV": -4.6, "upper_mark_eV": -0.8}}, "shares_within_0.3_eV_of_the_valence_band_top_percent": {"O 2p": 74, "Bi 6s": 18, "Bi 6p": 4, "Y 4d": 2, "In 5p": 1, "the rest": 2}, "shares_within_0.3_eV_of_the_conduction_band_bottom_percent": {"Bi 6p": 49, "O 2p": 16, "Y 4d": 9, "In 5s": 7, "In 5p": 2, "Bi 6s": 1, "the rest": 16}, "shares_of_the_highest_filled_state_percent": {"O 2p": 77, "Bi 6s": 17, "Bi 6p": 3, "the rest": 3}, "shares_of_the_lowest_empty_state_percent": {"Bi 6p": 42, "O 2p": 14, "Y 4d": 12, "In 5s": 11, "the rest": 21}}, "structure": {"cell": {"a": 5.666, "b": 6.14, "c": 10.007, "beta": 124.36}, "sites": [["Y", "2a", 0, 0, 0], ["Bi", "4e", 0.2351, 0.0351, 0.7475], ["In", "2d", 0.5, 0, 0.5], ["O", "4e", 0.1117, 0.1774, 0.4399], ["O", "4e", 0.2729, 0.6872, 0.4354], ["O", "4e", 0.3957, 0.0491, 0.2554]], "relaxed_in": "r²SCAN", "starting_structure": "a calculated one from the Alexandria database"}, "ground_state": {"method": "r²SCAN", "program": "our DFT code", "energy_above_hull_meV_per_atom": 57, "magnetic_order": "none"}, "notes_on_the_results": {"notes": ["The remaining notes are on the crystal's structure and ground state.", "Without spin–orbit coupling, a wide gap in r²SCAN of an oxide of Bi is typically within about 10% of the measured edge of absorption."]}, "run_times": {"this_property": ["Our DFT code, r²SCAN single point with density of states (20 atoms, 60 k-points, 630-point k-mesh for the density of states): 37 s on 16 vCPUs (AMD EPYC)."]}}